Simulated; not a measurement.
{"formula": "NdFe3(BO3)4", "space_group": "R32", "property": "piezoelectric response", "method": {"name": "r²SCAN+U (U = 2.5 eV on Fe), from the Berry phases and stresses of strained cells, the Born charges and the vibrations at Γ, at 0 K, with those charges from Berry phases, and with the electronic permittivity in HSE06, in its magnetic order", "program": "our DFT code", "known_error": "In our tests of r²SCAN on three crystals like wurtzite, d₃₃ was 2 to 20% from the measured one, and a soft crystal's coefficients, or those whose electrons' and atoms' parts largely cancel, can be much further off; none of those tests used our PAW files with 4f in the core or was on a magnet."}, "notes": ["Perturbation theory here doesn't take r²SCAN with spin, so the electronic permittivity, on which k² and g rest in part, is HSE06's. In our tests HSE06's electronic permittivity was 5% below the measured one in MnO, and 7 to 25% below PBEsol+U's in four oxides.", "The coefficients are the independent ones of one domain, in Voigt's notation, with x along a and y in the plane of a and b. e is for a held strain, and d for a free crystal. Both change sign in the inverted crystal.", "The remaining notes are on the crystal's structure and ground state.", "Nd is calculated as trivalent, with its 4f electrons held in the core, so their moment and levels are left out. Its PAW file is pslibrary's, regenerated with an added f projector that was set by agreement with VASP.", "In our tests on oxides, the gap in r²SCAN with a U missed measured ones by 0.5 eV on average, and was about as often too wide as too narrow.", "r²SCAN+U can choose the wrong magnetic order, or give one to a crystal that really has none."], "values": {"largest_longitudinal_e_C_per_m2": 1.03, "largest_longitudinal_d_pC_per_N": 11.6, "largest_shear_d_pC_per_N": 26.7, "size_of_hydrostatic_d_pC_per_N": 0.0, "largest_longitudinal_g_mV_m_per_N": 77.5, "largest_thickness_coupling_k2_percent": 2.6, "largest_shear_thickness_coupling_k2_percent": 13.1, "largest_clamped_film_e31f_C_per_m2": 1.76, "largest_harvesting_figure_GPa": 25.4, "e_C_per_m2": {"e11": 1.03, "e14": -0.35}, "d_pC_per_N": {"d11": 11.6, "d14": -19.7}, "elastic_constants_GPa": {"C11": 328, "C12": 191, "C13": 112, "C33": 206, "C44": 50.9, "C14": 28.1}}, "structure": {"cell": {"a": 9.614, "c": 7.643}, "sites": [["Nd", "3a", 0, 0, 0], ["Fe", "9d", 0.5497, 0, 0], ["B", "3b", 0, 0, 0.5], ["B", "9e", 0.4472, 0, 0.5], ["O", "9e", 0.5906, 0, 0.5], ["O", "9e", 0.8564, 0, 0.5], ["O", "18f", 0.0249, 0.214, 0.1854]], "relaxed_in": "r²SCAN+U (U = 2.5 eV on Fe)", "starting_structure": "a measured one from the Crystallography Open Database"}, "ground_state": {"method": "r²SCAN+U", "program": "our DFT code", "energy_above_hull_meV_per_atom": 15, "magnetic_order_without_4f_moments": "antiferromagnetic"}, "notes_on_the_results": {"notes": ["The longitudinal e is largest in size along a, at +1.03 C/m². Of that, −0.28 comes from the electrons with the atoms held, and +1.31 from the atoms' shifts, to which the vibration at 86 cm⁻¹ (54% Nd, 26% O and 17% Fe, by kinetic energy) gives +0.83.", "A plate's most nearly longitudinal thickness vibration has a coupling k² of up to 2.6%, with the plate's normal along a. Along it, the stiffness against stretching is 328 GPa. A shear thickness vibration's k² is up to 13.1%, with the normal along (x, y, z) = (0.00, −0.98, 0.21). Its motion is along (x, y, z) = (1.00, 0.00, 0.00), with an e of 1.05 C/m² in size and a stiffness at zero field of 56.1 GPa.", "In a film that its substrate holds in the plane, the transverse coefficient e₃₁,f, which is the charge on its faces for a stretch in the plane, is up to 1.76 C/m² in size, with the film's normal along a. With that normal, e₃₁,f is −1.76 C/m² for a stretch along (x, y, z) = (0.00, 0.95, 0.30), against −0.21 for one across that. Of the −1.76, +0.44 comes from the electrons with the atoms held, and −2.20 from the atoms' shifts, to which the vibration at 86 cm⁻¹ (54% Nd, 26% O and 17% Fe, by kinetic energy) gives −1.43. The harvesting figure e₃₁,f²/ε is up to 25.4 GPa, with the normal along a.", "In size, the largest longitudinal d is 11.6 pC/N, along a. The largest voltage coefficient g of a plate with electrodes on its faces, which is d over the free crystal's permittivity, both along its normal, is 77.5 mV m/N, along a. The largest shear coefficient of any cut is 26.7 pC/N in size, with the field along (x, y, z) = (0.00, −0.94, 0.35), and the shear in a plane that contains the field. The crystal isn't polar, so an equal pressure on all sides gives no polarisation.", "For comparison, the crystal was relaxed again and calculated wholly in PBEsol, with a U of 3.5 eV on Fe. Its volume there is 0.4% smaller. Its gap on the k-mesh is then 2.07 eV. That gives a largest longitudinal e of 1.12 C/m² and d of 15.8 pC/N. That relaxation, and any run in PBEsol with phonons or Berry phases, count in this record's times, but not in its values."]}, "run_times": {"this_property": ["Our DFT code, r²SCAN+U finite-difference Γ-point phonons with their ground state (40 atoms, 50 k-points, spin-polarised): 36 min on 16 vCPUs (AMD EPYC).", "Our DFT code, r²SCAN+U single point with Berry-phase polarisation, 30 runs (40 atoms, 4×4×4 k-mesh, spin-polarised): 19 s to 1.8 min each on 16 vCPUs, summing to 24 min.", "Our DFT code, HSE06 single point (40 atoms, 3×3×3 k-mesh, spin-polarised): 5.8 min on 16 vCPUs (AMD EPYC).", "Our DFT code, HSE06 DFPT permittivity and Born charges with their ground state (40 atoms, 3×3×3 k-mesh, spin-polarised): 27 min on 32 vCPUs (AMD EPYC).", "Our DFT code, PBEsol+U single point (40 atoms, 3×3×3 k-mesh, spin-polarised): 30 s on 4 vCPUs (AMD EPYC).", "Our DFT code, PBEsol+U single point (40 atoms, 108 k-points, spin-polarised): 28 s on 16 vCPUs (AMD EPYC).", "Our DFT code, PBEsol+U relaxation (40 atoms, 3×3×3 k-mesh, spin-polarised, 5 steps): 48 s on 16 vCPUs (AMD EPYC).", "Our DFT code, PBEsol+U single point with band energies, 3 runs (40 atoms, 108 k-points, spin-polarised): from 35 s (bands at 7 k-points) to 77 s (bands at 43 k-points) on 16 vCPUs (AMD EPYC), summing to 2.7 min.", "Our DFT code, PBEsol+U DFPT Γ-point phonons, permittivity and Born charges with their ground state (40 atoms, 50 k-points, 72-point k-mesh for the field's response in a reduced basis, spin-polarised): 70 min on 16 vCPUs (AMD EPYC).", "Our DFT code, PBEsol+U single point with Berry-phase polarisation, 5 runs (40 atoms, 4×4×4 k-mesh, spin-polarised): 90 s to 2.5 min each on 16 vCPUs (AMD EPYC), summing to 11 min.", "Together these used 54 vCPU-hours."]}}